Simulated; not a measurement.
{"formula": "YMn12C6", "space_group": "R-3m", "property": "Bader charges", "method": {"name": "r²SCAN, with Bader's analysis of the density", "program": "our DFT code", "known_error": "In our tests on over 100 crystals, our DFT code's and VASP's mean charges of an element differed by 0.01 e in the median, and by about 0.3 e at most, in perchlorates, where our DFT code's match a calculation with all the electrons."}, "notes": ["Sites are numbered by element in the order of the structure's list, and are given only where an element's atoms differ by 0.05 e or more.", "A Bader charge is not an oxidation state: in a salt it's usually smaller, and in an alloy it also counts how the atoms share the space.", "Our own script averages the atoms' charges, and gives any maximum of the density on a bond between two like atoms of a non-metal or metalloid to those atoms.", "Electrons between the atoms, as in an electride, count as an atom's unless the density has a maximum there.", "The remaining notes are on the crystal's structure and ground state.", "r²SCAN can give a metal moments that are too large, or that the real one lacks, and can choose the wrong order."], "caution": "The crystal's structure or ground state is in some doubt; see the notes after the results.", "structure": {"cell": {"a": 9.394, "c": 7.606}, "sites": [["Y", "3a", 0, 0, 0], ["Mn", "18g", 0.3667, 0, 0.5], ["Mn", "18h", 0.0901, 0.9099, 0.3646], ["C", "18h", 0.1512, 0.8488, 0.6252]], "relaxed_in": "r²SCAN", "starting_structure": "a calculated one from the Alexandria database"}, "values": {"mean_charges_e": {"Y": 1.74, "Mn": 0.58, "C": -1.45}, "charges_of_unlike_sites_e": {"Mn1": 0.68, "Mn2": 0.48}, "mean_basin_volumes_Å3": {"Y": 14.8, "Mn": 9.9, "C": 10.1}}, "ground_state": {"method": "r²SCAN", "program": "our DFT code", "energy_above_hull_meV_per_atom": 158, "magnetic_order": "antiferromagnetic", "kind_of_order_is_decided_in_this_method": false}, "notes_on_the_results": {"notes": ["The remaining notes are on the crystal's structure and ground state.", "The magnetic order is undecided, since the lowest states are too close to rank with confidence.", "Against the structure on which the magnetic orders were first compared, the lowest one's relaxation strains the crystal by up to 3.4% and shifts atoms by up to 0.06 Å."]}, "run_times": {"this_property": ["Our DFT code, r²SCAN single point with Bader charges (38 atoms, 256 k-points, spin-polarised): 89 s on 16 vCPUs (Intel Xeon)."]}}